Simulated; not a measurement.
{"formula": "MgNiF6", "space_group": "R-3m", "property": "band gap under pressure", "method": {"name": "r²SCAN+U+rVV10 (U = 2.4 eV on Ni), from cells of slightly less and more volume with the shape and atoms relaxed, at 0 K", "program": "dft", "known_error": "In our tests of r²SCAN on nine mostly stiff crystals without moments, the gap's dE/d ln V was on average 1.0 eV from the measured one and its dE/dP 7 meV per GPa, though a soft crystal's error per GPa can be many times that."}, "notes": ["Its molecules, chains or layers are only weakly bound to one another, so the modulus, and any slope per GPa, is rough.", "The remaining notes are on the crystal's structure and ground state.", "In a compound of low-spin Fe, Co or Ni without moments, the gap in r²SCAN+U+rVV10 can be too wide as well as too narrow."], "caution": "Some of these results are doubtful; see the notes after them.", "structure": {"cell": {"a": 8.431, "c": 5.238}, "sites": [["Mg", "3a", 0, 0, 0], ["Ni", "3b", 0, 0, 0.5], ["F", "18h", 0.0944, 0.9056, 0.7141]], "relaxed_in": "r²SCAN+U+rVV10 (U = 2.4 eV on Ni)", "starting_structure": "a guess, made by putting other elements into another crystal's structure, and relaxing or resizing it with learned potentials"}, "values": {"gap_slope_with_pressure_meV_per_GPa": -29.0, "gap_slope_with_log_volume_eV": 0.48, "least_direct_gap_slope_with_log_volume_eV": 0.3, "hydrostatic_bulk_modulus_GPa": 16.5}, "ground_state": {"method": "r²SCAN+U+rVV10", "program": "dft", "energy_above_hull_meV_per_atom": 149, "band_gap_eV": 2.59, "magnetic_order": "none"}, "notes_on_the_results": {"notes": ["With 2% less and more volume (steps of 0.02 in ln V), and the shape and atoms relaxed, the pressure changes by +0.37 and −0.29 GPa, which is a bulk modulus of 16.5 GPa. Each 1% of volume changes a by 0.51% and c by −0.02%.", "The r²SCAN+U+rVV10 gap changes by −8 meV when squeezed and by +11 meV when stretched, so dE/d ln V is 0.48 eV and dE/dP is −29.0 meV per GPa.", "The least direct gap changes by −4 meV when squeezed and by +8 meV when stretched, so its dE/d ln V is 0.30 eV and its dE/dP is −18.1 meV per GPa. The two sides differ, so that slope is rough.", "In this method a strain lowers the structure's energy, so it is mechanically unstable, and these results are for it with its symmetry kept.", "A slope of under 1 eV in the volume is within the method's error, so even its sign is unsure.", "The remaining notes are on the crystal's structure and ground state.", "The crystal lies 149 meV per atom above another structure of this formula, one from the Materials Project in space group R-3."]}, "run_times": {"this_property": ["r²SCAN+U+rVV10 relaxation in a fixed cell, 5 runs (8 atoms, 7×7×7 k-mesh): from 7 s (1 step) to 9 s (3 steps) on 16 vCPUs (Intel Xeon), summing to 38 s.", "r²SCAN+U+rVV10 single point with band energies, 3 runs (8 atoms, 7×7×7 k-mesh, bands at 33 k-points): 10 s each on 4 vCPUs (Intel Xeon), summing to 30 s.", "Together these used 12 vCPU-minutes."]}}